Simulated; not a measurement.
{"formula": "Sr4BiO6", "space_group": "R-3c", "property": "surface energy and work function", "of": {"face": "(1 0 -1 1)", "terminations": ["O, with 2 Sr at 0.36 Å beneath it as cut", "Sr, with O at 0.22 Å beneath it as cut"]}, "method": {"name": "r²SCAN on a slab", "program": "dft"}, "notes": ["The cut breaks 23.6 Sr–O (2.52 to 3.02 Å) and 2.0 Bi–O (2.25 Å) bonds per nm², for the two new faces together.", "The slab's two sides differ, so its energy and stress are their means, and any pair of numbers is in the order of the terminations.", "The slab is bare and stoichiometric. A learned potential (PET-OMat) chose its cut and starting positions, from which r²SCAN relaxed it, with its middle held.", "The values leave out spin–orbit coupling.", "The remaining notes are on the crystal's structure and ground state.", "Without a U, r²SCAN can turn an insulating oxide or halide with moments into a metal.", "r²SCAN can give a metal moments that are too large, or that the real one lacks, and can choose the wrong order."], "caution": "Some of these results are doubtful; see the notes after them.", "structure": {"cell": {"a": 10.137, "c": 12.242}, "sites": [["Sr", "6a", 0, 0, 0.25], ["Sr", "18e", 0.3562, 0, 0.25], ["Bi", "6b", 0, 0, 0], ["O", "36f", 0.0323, 0.1936, 0.3924]], "relaxed_in": "r²SCAN", "starting_structure": "a calculated one from the Alexandria database", "slab": {"atoms": 44, "thickness_A": 14.3, "surface_cell": {"a": 7.13, "b": 7.13, "gamma": 90.5}}}, "values": {"mean_surface_energy_J_per_m2": null, "work_function_eV": null}, "ground_state": {"method": "r²SCAN", "program": "dft", "energy_above_hull_meV_per_atom": 93, "magnetic_order": "ferromagnetic", "kind_of_order_is_decided_in_this_method": false}, "notes_on_the_results": {"notes": ["More than 3.5 Å below the face, neighbouring atoms move 0.5 Å against each other as the slab relaxes, so it may no longer be a piece of this crystal. So its figures are unreliable, and none is given as a value.", "The remaining notes are on the crystal's structure and ground state.", "The magnetic order is undecided, since a rougher run with opposed spins, which are slight within the atomic spheres, ended near or below parallel spins and wasn't followed up.", "The ground state's Fermi level lies about 0.9 eV above a gap of about 1.1 eV, with 2 electrons between them for every 22 atoms, and about 0.7 eV below a gap of about 1.9 eV, with 2 holes between them for every 22 atoms.", "By the formula's charges, its Bi has a partly filled s shell, so in the real crystal those ions may split into two valences, and have no moments. In our tests the lowest forms of BaBiO₃, SrBiO₃ and BiO₂ had two Bi sites and no moments."], "on_the_method": {"known_error": "None applies, since it gives no value."}}, "run_times": {"this_property": ["The learned potential PET-OMat, first guess at the structure, which DFT may not use (22 atoms): 11 s on 4 vCPUs (AMD EPYC).", "The learned potential PET-OMat, screening and relaxations of candidate slabs, 5 runs: from 93 s (at most 96 atoms, 1 face) to 6.6 min (at most 96 atoms, 10 faces) on 16 vCPUs (AMD EPYC), summing to 16 min.", "r²SCAN relaxation in a fixed cell, 5 runs (spin-polarised, cell with vacuum): from 5.2 min (66 atoms, 24 k-points, 6 steps) to 10 min (66 atoms, 24 k-points, 9 steps) on 16 vCPUs (AMD EPYC), summing to 44 min.", "r²SCAN single point, 7 runs: from 32 s (22 atoms, 640 k-points) to 5.3 min (66 atoms, 48 k-points, spin-polarised, cell with vacuum) on 16 vCPUs (AMD EPYC), summing to 18 min.", "Together these used 21 vCPU-hours.", "These runs were for 3 cuts of its faces together."]}}